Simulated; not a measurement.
{"formula": "Y7PS5", "space_group": "C2/m", "property": "relaxed structure and formation energy", "method": {"name": "r²SCAN", "program": "dft", "known_error": "On compounds other than oxides and halides in our tests, it missed measured formation enthalpies by 0.06 eV per atom and volumes by 1.6% on average. Its competing phases and elements may have used any of our builds. Put on one zero, their energies agreed within 0.13 meV per atom in nine of ten, but about one magnetic run in fifty ended in another state."}, "notes": ["A learned potential took the relaxation's first steps, and DFT finished it. No distortion of lower symmetry was looked for, except any that an order of spins or orbitals brings, so the crystal may be unstable against one.", "The hull is built from a list of measured and predicted phases of these elements, in the same method. Most of those were relaxed by a learned potential and then loosely by DFT, which in a few left the potential's cell as it was.", "In our tests the cohesive energies of 22 transition metals missed by 0.4 eV per atom on average, and a compound carries its elements' errors in proportion.", "The states at the Fermi level are averaged over about 0.1 eV.", "A label such as Y1 counts that element's sites, in the structure's order.", "The formation energy is relative to hcp Y (ferromagnetic in r²SCAN, unlike the real metal; the moments lower that metal by about 40 meV per Y atom), black P (measured enthalpies usually start from red P or else from white P, which lies higher) and orthorhombic S₈.", "Our list of phases has no other structure of this formula, so none was compared."], "structure": {"cell": {"a": 12.812, "b": 3.863, "c": 23.328, "beta": 91.86}, "sites": [["Y", "4i", 0.0796, 0, 0.3921], ["Y", "4i", 0.0985, 0, 0.1159], ["Y", "4i", 0.1836, 0, 0.8226], ["Y", "4i", 0.2, 0, 0.6805], ["Y", "4i", 0.3582, 0, 0.4625], ["Y", "4i", 0.366, 0, 0.0368], ["Y", "4i", 0.4612, 0, 0.7478], ["P", "4i", 0.1953, 0, 0.2325], ["S", "2a", 0, 0, 0], ["S", "2c", 0, 0, 0.5], ["S", "4i", 0.2728, 0, 0.9291], ["S", "4i", 0.2797, 0, 0.5719], ["S", "4i", 0.4399, 0, 0.3563], ["S", "4i", 0.4576, 0, 0.1434]], "relaxed_in": "r²SCAN", "before_relaxation": {"source": "a calculated one from the Alexandria database", "space_group": "C2/m", "cell": {"a": 12.835, "b": 3.867, "c": 23.389, "beta": 91.88}, "sites": [["Y", "4i", 0.0782, 0, 0.3927], ["Y", "4i", 0.0982, 0, 0.1159], ["Y", "4i", 0.1846, 0, 0.8225], ["Y", "4i", 0.2011, 0, 0.6805], ["Y", "4i", 0.3578, 0, 0.4625], ["Y", "4i", 0.3663, 0, 0.0373], ["Y", "4i", 0.461, 0, 0.7479], ["P", "4i", 0.1943, 0, 0.2328], ["S", "2a", 0, 0, 0], ["S", "2c", 0, 0, 0.5], ["S", "4i", 0.2731, 0, 0.9291], ["S", "4i", 0.28, 0, 0.5723], ["S", "4i", 0.4392, 0, 0.3556], ["S", "4i", 0.4571, 0, 0.144]]}}, "values": {"formation_energy_eV_per_atom": -2.009, "energy_above_hull_meV_per_atom": 54, "cohesive_energy_eV_per_atom": 5.62, "band_gap_eV": 0.0, "states_at_fermi_level_per_eV_per_atom": 0.45, "unenhanced_sommerfeld_coefficient_mJ_per_K2_per_mol_of_atoms": 1.06, "density_g_per_cm3": 4.68, "volume_Å3_per_atom": 22.19, "magnetic_order": "none", "dimensions_of_bonding": 3, "is_polar": false, "nearest_neighbours_Å": {"Y–S": 2.7, "Y–P": 2.81}, "neighbours": {"Y1": "5 S at 2.75 Å [YS₅ square pyramid]", "Y2": "5 S (2 at 2.73, 2 at 2.77 and 1 at 2.95 Å), 1 P at 2.95 Å and 2 Y at 3.65 Å [YS₅P octahedron, angles 84 to 96°]", "Y3": "3 S (1 at 2.70 and 2 at 2.78 Å), 2 P at 2.81 Å and 3 Y (1 at 3.33 and 2 at 3.65 Å) [YS₃P₂ square pyramid]", "Y4": "3 S (2 at 2.75 and 1 at 2.76 Å), 2 P at 3.08 Å and 2 Y at 3.33 and 3.65 Å", "Y5 and Y6": "6 S at 2.71 to 2.77 Å [YS₆ octahedron]", "Y7": "2 S at 2.71 and 2.77 Å, 2 P at 2.83 Å and 1 Y at 3.65 Å [YS₂P₂, with angles of 86, 96, 119 and 130°]", "P": "7 Y at 2.81 to 3.08 Å", "S1": "6 Y (4 at 2.74 and 2 at 2.95 Å)", "S2, S3, S4, S5 and S6": "6 Y at 2.70 to 2.78 Å"}, "lowest_mixture_of_other_formulas": [{"formula": "Y4PS3", "space_group": "I4/mmm", "share_of_atoms": 0.615, "formation_energy_eV_per_atom": -2.216, "structure_is_from": "Alexandria"}, {"formula": "Y6S5", "space_group": "C2/m", "share_of_atoms": 0.339, "formation_energy_eV_per_atom": -2.068, "structure_is_from": "Alexandria"}, {"formula": "Y", "share_of_atoms": 0.046}], "energy_above_that_mixture_meV_per_atom": 54}, "notes_on_the_results": {"notes": ["Through its 0 to 2 P and 2 to 6 S, each Y shares edges with 4 to 12 Y, and corners with 6 to 14 Y (Y–S/P–Y 86 to 180°).", "No lower state came from starting with parallel or opposed spins."]}, "run_times": {"relaxation_and_ground_state": ["The learned potential PET-MAD, first guess at the structure, which DFT may not use (26 atoms): 16 s on 4 vCPUs (AMD EPYC).", "r²SCAN single point, 14 runs: from 7 s (26 atoms, 54 k-points, light settings) to 4.3 min (52 atoms, 40 k-points, spin-polarised, light settings) on 16 vCPUs (AMD EPYC), summing to 10 min.", "r²SCAN relaxation (26 atoms, 80 k-points, 6 steps): 23 s on 16 vCPUs (AMD EPYC).", "r²SCAN single point with band energies (26 atoms, 80 k-points, bands at 114 k-points): 31 s on 16 vCPUs (AMD EPYC).", "Together these used 3.0 vCPU-hours."]}}